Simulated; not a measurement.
{"material": "amorphous Nb₂O₅ on 4H-SiC", "family": "amorphous insulators on GaN and silicon carbide", "design": {"channel": "4H-SiC", "host": "Nb", "guest": null, "share": 0.4, "nitrogen": 0}, "what": "one cell of amorphous Nb₂O₅", "formula": "Nb28O70", "method": "Quenched from the melt with the learned potential PET-MAD, which also gave the vibrations, and relaxed with its cell in r²SCAN (our DFT code). The gap with vibrations is from one snapshot, so its difference from the gap at rest is noisy. A gap is at Γ. It passes over one filled level for every 20 anions, and up to as many empty ones that are spread over fewer than ten atoms. The number of empty levels that are passed over is 1 in r²SCAN, 0 in HSE06, and in dielectric-dependent PBE0 0 at rest and 0 in the snapshot. So those four gaps may not all end on the same level. With no empty level passed over in each, and the same filled ones, the gaps would be 3.45, 4.48, 5.10 and 4.97 eV. Our DFT code is version 0.2.0, and VASP is version 6.6.1, in our patched build r10. PET-MAD gives forces in two ways, as the gradient of its energy and by a quicker direct prediction, which needn't agree with it. This cell was quenched with the gradient, and the glasses in the method's own check against measurements with the direct forces. The optical permittivity is from r²SCAN in VASP.", "check_against_measurements": {"summary": "Barriers for holes were compared with 18 photoemission values from three groups, mostly of simple oxides on GaN. A change of insulator within one group's values was 0.63 eV off, against 1.03 eV for predicting no change, but among the metal oxides alone it was hardly better than predicting no change. Barriers for electrons failed the same check (1.6 eV off, no better than no change), and oxynitrides, the interface's own dipole and the other properties are unchecked.", "properties": {"barrier for holes": {"bar": "missed, with an error in a change of 0.63 eV, where 0.5 was allowed and predicting no change gives 1.03", "least_change_taken_as_resolved": "0.65 eV"}}, "failed": {"barrier for electrons": "an error in a change of 1.63 eV, against a bar of 0.50 and 1.60 for predicting no change"}}, "known_limit": "Against 12 measured cases on GaN and SiC, ten of this method's conduction edges were within about 0.8 eV, as often high as low. MgO's was about 3 eV too low, and that of an oxide of Al and Ti 1.5 eV too high. So a change in the barrier for electrons between insulators was no better than predicting none.", "caveats": ["By our own rule, a cell is partly crystallised if its cations' strongest Bragg peak is over half a perfect crystal's. Glassy ones have 0.15 to 0.4 of it, and some lie between.", "The hybrid's gaps of these glasses can miss those of real films by about 2 eV either way. Silica's is 9.9 eV against a measured 8.9 (Afanas'ev and Stesmans, 2000), and MgO's barriers on GaN are 2.3 eV for holes and 0.1 for electrons, against a measured 1.2 and 2.8 (Supardan and colleagues, 2019)."], "quench_ps": 14.4, "partly_crystallised": false, "density_g_cm3": 4.103, "optical_permittivity_zz": 4.276, "gap_ev": {"r2scan": 3.493, "hse06": 4.478, "dielectric_dependent_pbe0": 5.097, "dielectric_dependent_pbe0_with_vibrations": 4.972}, "cations": {"Nb": {"anions_around": 5.357, "median_bond_angstrom": 1.958}}, "largest_force_left_ev_angstrom": 0.039, "structure_from_learned_potential": {"lattice_angstrom": [[11.552, 0.0, 0.0], [0.0, 11.552, 0.0], [0.0, 0.0, 11.552]], "sites_fractional": [["O", 0.3961, 0.4407, 0.9179], ["O", 0.6361, 0.7816, 0.579], ["O", 0.2625, 0.5837, 0.8374], ["O", 0.4175, 0.6379, 0.2637], ["Nb", 0.0368, 0.8807, 0.2088], ["O", 0.4721, 0.992, 0.3796], ["O", 0.08, 0.43, 0.8974], ["Nb", 0.9652, 0.4983, 0.7891], ["O", 0.6335, 0.3328, 0.587], ["O", 0.2618, 0.1845, 0.2993], ["Nb", 0.917, 0.9004, 0.4712], ["O", 0.4847, 0.485, 0.4558], ["O", 0.8338, 0.0893, 0.1295], ["O", 0.9984, 0.5635, 0.427], ["O", 0.831, 0.7371, 0.4564], ["Nb", 0.5737, 0.4802, 0.5997], ["Nb", 0.9276, 0.1995, 0.0604], ["Nb", 0.1141, 0.1253, 0.42], ["O", 0.9775, 0.1211, 0.9301], ["Nb", 0.2241, 0.4591, 0.9698], ["O", 0.9281, 0.3478, 0.7171], ["O", 0.6684, 0.7945, 0.0706], ["O", 0.2929, 0.414, 0.3065], ["Nb", 0.1799, 0.3098, 0.2262], ["O", 0.3386, 0.2833, 0.6985], ["O", 0.4866, 0.2033, 0.2597], ["O", 0.7021, 0.565, 0.593], ["O", 0.2262, 0.7781, 0.9754], ["O", 0.3681, 0.0218, 0.1538], ["O", 0.7747, 0.1507, 0.6314], ["O", 0.1057, 0.9687, 0.0771], ["O", 0.9691, 0.0669, 0.4951], ["Nb", 0.7707, 0.938, 0.0808], ["O", 0.8832, 0.3203, 0.484], ["O", 0.4902, 0.1979, 0.5064], ["O", 0.6146, 0.5761, 0.1393], ["O", 0.5446, 0.4537, 0.7679], ["O", 0.5638, 0.0107, 0.6099], ["O", 0.8489, 0.3392, 0.0544], ["O", 0.0783, 0.4478, 0.22], ["Nb", 0.0941, 0.6218, 0.5591], ["Nb", 0.2862, 0.8801, 0.0848], ["Nb", 0.3563, 0.5414, 0.3755], ["O", 0.2122, 0.566, 0.0707], ["O", 0.2809, 0.9988, 0.953], ["O", 0.0983, 0.2115, 0.5915], ["O", 0.6725, 0.3496, 0.2258], ["O", 0.4241, 0.8447, 0.5455], ["Nb", 0.5464, 0.7167, 0.1841], ["Nb", 0.4064, 0.1325, 0.3915], ["O", 0.2362, 0.6075, 0.4578], ["O", 0.903, 0.9093, 0.3005], ["O", 0.594, 0.7892, 0.3185], ["O", 0.9313, 0.6189, 0.6522], ["O", 0.7463, 0.7338, 0.7907], ["O", 0.751, 0.9419, 0.9273], ["O", 0.913, 0.8652, 0.0878], ["Nb", 0.4268, 0.8955, 0.6914], ["Nb", 0.4253, 0.5903, 0.8054], ["O", 0.061, 0.2165, 0.1413], ["O", 0.0454, 0.6527, 0.8486], ["O", 0.4676, 0.2073, 0.9912], ["Nb", 0.5205, 0.3292, 0.8905], ["O", 0.8639, 0.8672, 0.6284], ["O", 0.2673, 0.1067, 0.5], ["O", 0.5344, 0.67, 0.8968], ["O", 0.159, 0.7377, 0.6559], ["Nb", 0.6153, 0.1677, 0.6308], ["O", 0.0699, 0.2625, 0.3579], ["O", 0.0447, 0.8149, 0.4718], ["O", 0.2454, 0.3278, 0.0776], ["O", 0.4344, 0.8017, 0.0996], ["O", 0.8434, 0.5158, 0.8725], ["O", 0.6336, 0.3813, 0.9813], ["Nb", 0.2442, 0.1682, 0.6739], ["O", 0.6178, 0.0207, 0.1257], ["Nb", 0.4906, 0.1146, 0.1261], ["O", 0.838, 0.5323, 0.2092], ["Nb", 0.1696, 0.7398, 0.8206], ["O", 0.0246, 0.7121, 0.2214], ["O", 0.7273, 0.9591, 0.4441], ["O", 0.0994, 0.0095, 0.3115], ["O", 0.117, 0.4996, 0.6462], ["O", 0.1688, 0.1545, 0.8175], ["Nb", 0.593, 0.8875, 0.4662], ["Nb", 0.9831, 0.5657, 0.27], ["Nb", 0.7235, 0.4409, 0.1232], ["Nb", 0.9215, 0.2365, 0.5978], ["O", 0.5749, 0.2114, 0.7802], ["Nb", 0.7971, 0.7179, 0.6083], ["O", 0.207, 0.8345, 0.2147], ["O", 0.4448, 0.5946, 0.649], ["O", 0.3585, 0.7693, 0.7742], ["O", 0.0993, 0.9015, 0.8214], ["Nb", 0.127, 0.026, 0.9149], ["O", 0.5509, 0.8944, 0.8114], ["Nb", 0.648, 0.7965, 0.8896], ["O", 0.33, 0.0231, 0.7044]]}, "structure_after_r2scan": {"lattice_angstrom": [[11.476, 0.043, -0.33], [0.043, 11.124, -0.11], [-0.33, -0.11, 11.808]], "sites_fractional": [["O", 0.4097, 0.4412, 0.927], ["O", 0.6331, 0.7863, 0.593], ["O", 0.2753, 0.5851, 0.8409], ["O", 0.4082, 0.6214, 0.2548], ["Nb", 0.0464, 0.8712, 0.195], ["O", 0.4626, 0.9861, 0.3834], ["O", 0.0951, 0.4225, 0.8857], ["Nb", 0.9787, 0.4988, 0.7752], ["O", 0.6294, 0.3317, 0.5902], ["O", 0.2453, 0.1626, 0.2951], ["Nb", 0.8985, 0.8918, 0.4563], ["O", 0.4924, 0.5032, 0.4608], ["O", 0.8527, 0.0889, 0.1446], ["O", 0.0024, 0.5533, 0.4268], ["O", 0.8093, 0.7368, 0.4651], ["Nb", 0.5786, 0.4897, 0.6076], ["Nb", 0.9273, 0.1967, 0.0615], ["Nb", 0.0993, 0.1279, 0.4098], ["O", 0.956, 0.121, 0.9247], ["Nb", 0.2336, 0.465, 0.9682], ["O", 0.935, 0.3518, 0.6916], ["O", 0.6756, 0.7827, 0.104], ["O", 0.2902, 0.3999, 0.3286], ["Nb", 0.1869, 0.3065, 0.2179], ["O", 0.3234, 0.2833, 0.7048], ["O", 0.4719, 0.2172, 0.2843], ["O", 0.714, 0.5668, 0.6168], ["O", 0.256, 0.8004, 0.9621], ["O", 0.3985, 0.0372, 0.1398], ["O", 0.7712, 0.1438, 0.6325], ["O", 0.1104, 0.9669, 0.0694], ["O", 0.9524, 0.0661, 0.477], ["Nb", 0.7775, 0.9222, 0.1378], ["O", 0.8562, 0.3088, 0.4666], ["O", 0.4697, 0.1972, 0.522], ["O", 0.6013, 0.5533, 0.1399], ["O", 0.5429, 0.4483, 0.7679], ["O", 0.5569, 0.0049, 0.6108], ["O", 0.8546, 0.3456, 0.0646], ["O", 0.0813, 0.4463, 0.2108], ["Nb", 0.1043, 0.6315, 0.5524], ["Nb", 0.2872, 0.9096, 0.0788], ["Nb", 0.3563, 0.5438, 0.3767], ["O", 0.2044, 0.5809, 0.0585], ["O", 0.2665, 0.0378, 0.9583], ["O", 0.0882, 0.2133, 0.5681], ["O", 0.6494, 0.295, 0.1814], ["O", 0.4163, 0.8351, 0.5412], ["Nb", 0.5408, 0.7096, 0.1858], ["Nb", 0.3938, 0.1305, 0.3973], ["O", 0.2388, 0.6217, 0.4528], ["O", 0.8659, 0.889, 0.2813], ["O", 0.5832, 0.7718, 0.3293], ["O", 0.9422, 0.6296, 0.6469], ["O", 0.7608, 0.7591, 0.7943], ["O", 0.7374, 0.946, 0.9738], ["O", 0.921, 0.8598, 0.081], ["Nb", 0.432, 0.8926, 0.6838], ["Nb", 0.4398, 0.5938, 0.8124], ["O", 0.0795, 0.2122, 0.1168], ["O", 0.0618, 0.6553, 0.841], ["O", 0.5027, 0.2099, 0.0056], ["Nb", 0.5289, 0.3253, 0.8936], ["O", 0.8725, 0.8829, 0.6197], ["O", 0.2533, 0.1026, 0.4953], ["O", 0.5501, 0.674, 0.9056], ["O", 0.1648, 0.7551, 0.6536], ["Nb", 0.6109, 0.166, 0.6347], ["O", 0.058, 0.263, 0.3381], ["O", 0.0306, 0.8061, 0.4632], ["O", 0.2657, 0.3412, 0.0892], ["O", 0.4355, 0.8055, 0.1095], ["O", 0.8576, 0.5165, 0.8513], ["O", 0.655, 0.3913, 0.9662], ["Nb", 0.2331, 0.1642, 0.6642], ["O", 0.6401, 0.0269, 0.1789], ["Nb", 0.5243, 0.1399, 0.1538], ["O", 0.8242, 0.5093, 0.2305], ["Nb", 0.1845, 0.7461, 0.815], ["O", 0.0204, 0.702, 0.2278], ["O", 0.7125, 0.9627, 0.4433], ["O", 0.07, 0.9964, 0.3047], ["O", 0.1323, 0.5071, 0.6386], ["O", 0.1373, 0.1493, 0.7881], ["Nb", 0.5858, 0.8769, 0.4671], ["Nb", 0.9776, 0.5522, 0.2743], ["Nb", 0.7125, 0.4238, 0.1263], ["Nb", 0.9084, 0.2296, 0.5799], ["O", 0.5736, 0.2038, 0.7816], ["Nb", 0.8024, 0.7301, 0.6237], ["O", 0.2135, 0.8356, 0.2003], ["O", 0.4581, 0.6061, 0.657], ["O", 0.3686, 0.7687, 0.7736], ["O", 0.0939, 0.902, 0.8252], ["Nb", 0.1103, 0.0402, 0.9067], ["O", 0.5571, 0.8997, 0.8128], ["Nb", 0.6633, 0.8149, 0.8986], ["O", 0.326, 0.0186, 0.7006]]}, "run_times": ["r²SCAN and HSE06 on the channel's crystal in our DFT code (8 atoms): 8 s on 16 vCPUs (Intel Xeon).", "melt and quench of the insulator on the channel with PET-MAD, 10 runs (271 atoms): 663 to 1,273 s each on 16 vCPUs (AMD EPYC, Intel Xeon).", "r²SCAN relaxation of the stack in our DFT code, 10 runs (367 atoms): 228 to 812 s each on 16 vCPUs (AMD EPYC).", "melt, quench and vibrations of the glass with PET-MAD, on its energy's gradient, 6 runs (98 atoms): 4,310 to 4,607 s each on 4 vCPUs (AMD EPYC).", "r²SCAN relaxation of the glass in our DFT code, 6 runs (98 atoms): 197 to 496 s each on 16 vCPUs (AMD EPYC, Intel Xeon).", "levels of the glass in our DFT code, once with HSE06 and twice with dielectric-dependent PBE0, 6 runs (98 atoms): 250 to 551 s each on 16 vCPUs (AMD EPYC, Intel Xeon)."]}